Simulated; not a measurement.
{"formula": "Rh3ZnC", "space_group": "Pm-3m", "property": "electric field gradients and quadrupole couplings", "method": {"name": "r²SCAN", "program": "dft", "known_error": "In our tests on 74 crystals, 83 quadrupole couplings of various elements lay typically 10% from the measured ones, and within 25% four times in five, though small ones can be far off."}, "notes": ["The gradients are for atoms at rest. Vzz is the tensor's principal value of largest size."], "caution": "Some of these results are doubtful; see the notes after them.", "structure": {"cell": {"a": 4.002}, "sites": [["Rh", "3c", 0, 0.5, 0.5], ["Zn", "1a", 0, 0, 0], ["C", "1b", 0.5, 0.5, 0.5]], "relaxed_in": "r²SCAN", "starting_structure": "a calculated one from the Open Quantum Materials Database"}, "values": {"sites": {"Rh": {"Vzz_1e21_V_per_m2": -0.33, "asymmetry": 0.0, "Vzz_axis": "along ⟨100⟩ (towards a neighbouring C)"}, "Zn": {"Vzz_1e21_V_per_m2": 0.0}, "C": {"Vzz_1e21_V_per_m2": 0.0}}}, "ground_state": {"method": "r²SCAN", "program": "dft", "energy_above_hull_meV_per_atom": 79, "magnetic_order": "none"}, "notes_on_the_results": {"notes": ["At Rh, a coarser mesh of k-points changes the gradient by 11%.", "Among the atoms of Rh, Vzz lies along 3 different directions.", "By Löwdin's projections, Rh's d orbitals hold 8.29 electrons, and dxy + dx²−y² − (dxz + dyz)/2 − dz² is +0.58, with z along the axis of Vzz. These counts move charge from anions to cations, so they compare only between sites with like neighbours, and to about 0.03 electron. A positive imbalance makes Vzz more positive, but uneven p orbitals, which aren't counted, often outweigh it."]}, "run_times": {"this_property": ["r²SCAN single point with electric field gradients, 2 runs (5 atoms): 9 s (2,916 k-points) and 15 s (6,912 k-points) on 4 vCPUs (AMD EPYC).", "r²SCAN single point (5 atoms, 1,372 k-points): 7 s on 4 vCPUs (AMD EPYC).", "Together these used 2.1 vCPU-minutes."]}}